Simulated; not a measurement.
{"formula": "Gd5Rh3", "space_group": "P6_3/mcm", "property": "relaxed structure and formation energy", "method": {"name": "r²SCAN", "program": "dft", "known_error": "On alloys and other crystals with few anions or none in our tests, it missed measured formation enthalpies by 0.05 eV per atom and volumes by 1.5% on average. Its competing phases and elements may have used any of our builds. Put on one zero, their energies agreed within 0.13 meV per atom in nine of ten, but about one magnetic run in fifty ended in another state."}, "notes": ["A learned potential took the relaxation's first steps, and DFT finished it. No distortion of lower symmetry was looked for, except any that an order of spins or orbitals brings, so the crystal may be unstable against one.", "The hull is built from a list of measured and predicted phases of these elements, in the same method. Most of those were relaxed by a learned potential and then loosely by DFT, which in a few left the potential's cell as it was.", "In our tests the cohesive energies of 22 transition metals missed by 0.4 eV per atom on average, and a compound carries its elements' errors in proportion.", "The states at the Fermi level are averaged over about 0.1 eV.", "A label such as Gd1 counts that element's sites, in the structure's order.", "The formation energy is relative to ferromagnetic hcp Gd and fcc Rh.", "Our list of phases has no other structure of this formula, so none was compared.", "r²SCAN can choose the wrong magnetic order in a metal."], "caution": "Some of these results are doubtful; see the notes after them.", "values": {"formation_energy_eV_per_atom": -0.638, "energy_above_hull_meV_per_atom": 20, "cohesive_energy_eV_per_atom": 5.19, "band_gap_eV": 0.0, "states_at_fermi_level_per_eV_per_atom": 0.59, "unenhanced_sommerfeld_coefficient_mJ_per_K2_per_mol_of_atoms": 1.4, "density_g_per_cm3": 9.54, "volume_Å3_per_atom": 23.83, "magnetic_order": "ferromagnetic", "kind_of_order_is_decided_in_this_method": false, "net_moment_μB_per_formula_unit": 36.99, "dimensions_of_bonding": 3, "is_polar": false, "nearest_neighbours_Å": {"Gd–Rh": 2.86}, "neighbours": {"Gd1": "6 Rh at 3.01 Å and 8 Gd (2 at 3.21 and 6 at 3.53 Å)", "Gd2": "5 Rh (2 at 2.86, 1 at 2.92 and 2 at 3.41 Å) and 6 Gd (4 at 3.53 and 2 at 3.64 Å)", "Rh": "9 Gd (7 at 2.86 to 3.01 and 2 at 3.41 Å)"}, "shortest_distances_of_other_pairs_Å": {"Rh–Rh": 3.66}, "lowest_mixture_of_other_formulas": [{"formula": "Gd3Rh2", "space_group": "R-3", "share_of_atoms": 0.75, "formation_energy_eV_per_atom": -0.69, "structure_is_by_analogy": true}, {"formula": "Gd7Rh3", "space_group": "P6_3mc", "share_of_atoms": 0.25, "formation_energy_eV_per_atom": -0.561, "structure_is_by_analogy": true}], "energy_above_that_mixture_meV_per_atom": 20}, "structure": {"cell": {"a": 8.283, "c": 6.416}, "sites": [["Gd", "4d", "1/3", "2/3", 0], ["Gd", "6g", 0.2536, 0, 0.25], ["Rh", "6g", 0.6063, 0, 0.25]], "relaxed_in": "r²SCAN", "before_relaxation": {"source": "a calculated one from the Open Quantum Materials Database", "space_group": "P6_3/mcm", "cell": {"a": 8.276, "c": 6.415}, "sites": [["Gd", "4d", "1/3", "2/3", 0], ["Gd", "6g", 0.249, 0, 0.25], ["Rh", "6g", 0.6029, 0, 0.25]]}}, "notes_on_the_results": {"notes": ["The relaxed crystal is itself among the listed phases, one built by analogy with a form of Tb₅Rh₃.", "The magnetic order is undecided, since the lowest states are too close to rank with confidence."]}, "run_times": {"relaxation_and_ground_state": ["r²SCAN single point (16 atoms, 36 k-points, spin-polarised): 31 s on 4 vCPUs (AMD EPYC).", "r²SCAN single point, 57 runs (spin-polarised): from 13 s to 4.6 min (both of those: 16 atoms, 150 k-points, light settings) on 16 vCPUs (AMD EPYC), summing to 56 min.", "r²SCAN relaxation, 4 runs (spin-polarised, 5 steps): from 32 s (16 atoms, 150 k-points) to 56 s (32 atoms, 75 k-points) on 16 vCPUs (AMD EPYC), summing to 2.7 min.", "r²SCAN single point with band energies (16 atoms, 288 k-points, bands at 68 k-points, spin-polarised): 54 s on 16 vCPUs (AMD EPYC).", "Together these used 16 vCPU-hours."]}}